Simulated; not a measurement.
{"step": "MoO2(CH3)Cl* + H* → MoO2Cl* + CH4*", "face": "Mo(110)", "about": "Part of a network of reactions for the thermal atomic layer deposition of Mo on itself. The slab was cut from the crystal at rev-vdW-DF2's lattice (a = 3.149 Å), and is 6.7 Å thick, with its lowest 50% of atoms held. In rev-vdW-DF2's tests of this slab with Cl, CO and an adatom, a finer k-mesh than the energies' moved an energy of adsorption by up to 0.03 eV (1.5%), a wider cell (where the site was the same) by 0.02 eV (0.8%), and more held layers by 0.02 eV (0.9%), where the percentages are of those energies' mean size. ", "method": "Plane-wave PAW DFT in our DFT code. rev-vdW-DF2 made the structures and vibrations, from starts that learned potentials proposed, and r²SCAN+rVV10, optB88-vdW and RPBE are single points on those structures. optB88-vdW is close kin to rev-vdW-DF2, so their agreement shows little, and RPBE has no dispersion, so it binds large fragments too weakly. A star marks what is adsorbed. Each fragment is alone in its cell on a clean face, where a film that grows is crowded and rough. Energies are electronic, with no zero-point energy unless they say so. The slab is Mo64, with its lowest 32 atoms held, in a cell of 1.12 nm² by 25 Å, with a dipole correction. Its k-mesh is 2×2 shifted for structures and 3×3 for energies, which are extrapolated from a Gaussian smearing of 0.2 eV. Each energy had a search for lower electronic states. rev-vdW-DF2's also tested for a magnet, and the other methods have spin only where it found one. Wavenumbers are with the slab held still, so by the reduced mass the stretch of a bond to one of its atoms is too low, by up to about half where that atom is much the lighter. Reactants and products are each at their lowest found, and apart, from runs that aren't among those timed here. Atoms count as bonded within 1.22 times the sum of their covalent radii plus 0.1 Å, and hollows of different stacking aren't told apart.", "search": "The learned potential PET-MAD began 36 scans and 80 guesses with the bonds half made, and refined the lowest. Another learned potential climbed from 32 copies of the lowest tops. DFT tried 1 of the lowest paths, and a lower one may exist. Moves between sites and conformers are taken to be faster than the step. One calculator jumped between all these structures, which is the likely cause of any warning on its trajectory's energy.", "known_errors": ["Against 15 barriers of small molecules on Ru, Rh, Ir and NiAl, derived from measurements (three are those of functionals that match molecular beams, one of them RPBE), the mean absolute error was 0.41 eV (46% of the mean size) in rev-vdW-DF2, 0.50 (55%) in r²SCAN+rVV10, 0.35 (39%) in optB88-vdW and 0.16 (18%) in RPBE. On average rev-vdW-DF2 put the 7 from the gas 0.56 eV (77%) too low, the 5 splittings on the surface 0.29 eV (31%) too low and the 3 recombinations 0.28 eV (22%) too high. In rev-vdW-DF2, 29 differences between them of over 0.2 eV (0.87 on average) were 58% off, and 86% had the right sign. So rev-vdW-DF2 missed our pass mark (0.2 eV and 25%, with differences under 50% off and 85% right in sign). RPBE met it. Trends between faces are barely tested. No measured case had a halogen, a precursor or a large ligand, or was on Mo or a silicide.", "In all 26 whole reactions that were checked against tabulated enthalpies (of metal halides, carbonyls and RuO₄), all four methods put the way from the gaseous precursor to the film too far uphill, by a mean 1.6 to 1.9 eV a molecule (47% to 57% of the mean size). Their spread doesn't show this error, and how it's shared among the steps is unknown.", "A random 162 steps were searched again on PET-MAD alone, about three times as hard and from another seed. In rev-vdW-DF2 its top was over 0.1 eV lower (about 14% of a typical barrier) in 24, and that much higher in 11. Only 10 of the lower ones were converged saddles that lead to the products, and those were at most 0.5 eV lower.", "As a test of the program alone, VASP made r²SCAN+rVV10 single points on the same structures for 1099 steps of smaller fragments without spin. Its barriers differed from our DFT code's by a mean 0.004 eV (0.6% of their mean size), and by at most 0.03."], "outcome": "The top is a saddle that was converged on DFT's forces, with a negative curvature along its mode. DFT relaxations from its two sides gave the structures before and after it. Those could stop at 0.05 eV/Å, so either may be a shelf and no true minimum. It's the highest point of a path of several stages, not all of which DFT followed.", "top_above_the_reactants_eV": {"rev-vdW-DF2": 0.97, "r²SCAN+rVV10": 1.14, "optB88-vdW": 0.92, "RPBE": 0.77, "range": "0.37 eV, 39% of their mean size (0.22 eV without RPBE)"}, "reaction_energy_eV": {"rev-vdW-DF2": 0.41, "r²SCAN+rVV10": 0.55, "optB88-vdW": 0.27, "RPBE": -0.12, "range": "0.67 eV, 199% of their mean size (0.28 eV without RPBE)", "signs": "differ, but only by RPBE's"}, "rates": {"about": "By transition-state theory, at kT/h over the highest in free energy of the top and the two sides, with no tunnelling, diffusion or count of equivalent paths. Where two fragments meet, a constant is per site, and is to be multiplied by both coverages. The adsorbate's atoms vibrate harmonically on a rigid slab, with imaginary modes and those under 50 cm⁻¹ raised to that, which understates the entropy of what is loosely bound.", "°C": [200, 300, 400], "forward": {"rev-vdW-DF2_zero_point_change_to_the_top_eV": 0.0, "rev-vdW-DF2_prefactor_over_the_top_at_300_°C_per_s": "3.8e+13", "log10_rate_constant_per_s": {"rev-vdW-DF2": [3.2, 5.0, 6.4], "r²SCAN+rVV10": [1.4, 3.6, 5.1], "optB88-vdW": [3.7, 5.5, 6.8], "RPBE": [5.3, 6.8, 7.8], "range": [3.9, 3.2, 2.7], "range_without_RPBE": [2.3, 1.9, 1.7]}}, "backward": {"rev-vdW-DF2_zero_point_change_to_the_top_eV": -0.11, "rev-vdW-DF2_prefactor_over_the_top_at_300_°C_per_s": "7.1e+09", "log10_rate_constant_per_s": {"rev-vdW-DF2": [5.1, 5.9, 6.4], "r²SCAN+rVV10": [4.8, 5.7, 6.3], "optB88-vdW": [4.2, 5.1, 5.8], "RPBE": [1.5, 2.9, 3.9], "range": [3.6, 3.0, 2.5], "range_without_RPBE": [0.9, 0.8, 0.6]}}}, "in_rev-vdW-DF2": {"apart": {"MoO2(CH3)Cl*": "Mo to 4 Mo; C to 1 Mo; H to 1 Mo; Cl to 3 Mo; O to 3 Mo (×2)", "H*": "H to 3 Mo", "MoO2Cl*": "Mo to 4 Mo; Cl to 1 Mo; O to 3 Mo (×2)", "CH4*": "no bond to the slab"}, "along_the_path": {"before": {"eV_against_the_top_on_the_structures_mesh": -0.52, "parting_Mo1–C2_Å": 2.15, "forming_C2–H9_Å": 2.9, "bonded": "Mo to 4 Mo; Cl to 2 Mo; O to 2 Mo; O to 3 Mo; H to 3 Mo"}, "top": {"eV_against_the_top_on_the_structures_mesh": 0.0, "parting_Mo1–C2_Å": 2.25, "forming_C2–H9_Å": 1.54, "bonded": "Mo to 4 Mo; Cl to 2 Mo; O to 2 Mo; O to 3 Mo; H to 1 Mo"}, "after": {"eV_against_the_top_on_the_structures_mesh": -0.39, "parting_Mo1–C2_Å": 2.57, "forming_C2–H9_Å": 1.13, "bonded": "Mo to 4 Mo; Cl to 2 Mo; O to 2 Mo; O to 3 Mo"}}, "at_the_top": {"bonds_to_the_slab_Å": {"Mo1–Mo(s)": [2.35, 2.67, 2.95, 3.46], "Cl6–Mo(s)": [2.58, 2.72], "O7–Mo(s)": [2.08, 2.12], "O8–Mo(s)": [2.07, 2.17, 2.18], "H9–Mo(s)": [2.13]}, "own_bonds_Å": {"Mo1–C2": 2.25, "C2–H3": 1.11, "C2–H4": 1.1, "C2–H5": 1.1, "Mo1–Cl6": 2.59, "Mo1–O7": 2.02, "Mo1–O8": 2.09, "Mo1–H9": 1.83}, "bader_charge_e": -1.99, "bader_charges_e": {"Mo1": 1.13, "C2": -0.29, "H3": 0.01, "H4": 0.03, "H5": 0.03, "Cl6": -0.61, "O7": -1.06, "O8": -1.13, "H9": -0.1}, "work_function_eV": {"clean": 4.84, "with_it": 4.48}, "d_band_centre_of_the_bonded_atoms_when_clean_eV": -0.21, "largest_move_of_a_slab_atom_Å": 0.18, "wavenumbers_cm-1": "877i 73 103 117 122 137 156 204 212 242 265 304 383 392 428 440 486 508 800 873 1182 1370 1397 1565 2833 2994 3051", "structure_Å": "Mo1 0.00 0.00 1.98; C2 -1.22 1.20 3.43; H3 -0.53 0.80 4.21; H4 -2.25 0.94 3.73; H5 -1.10 2.29 3.39; Cl6 -1.38 -2.15 2.36; O7 1.26 1.56 1.73; O8 1.46 -1.37 1.39; H9 -1.57 0.95 1.96; Mo(s) 1.87 0.34 0.11; Mo(s) 0.78 2.82 0.14; Mo(s) -1.14 0.35 -0.04; Mo(s) -0.06 -2.31 0.15; Mo(s) -2.81 -2.24 0.05; Mo(s) 2.73 -2.31 0.06"}}, "run_times": ["a search for a fragment's poses with the learned potential PET-MAD (72 atoms): 208 s on 16 vCPUs (AMD EPYC).", "a search for a step's saddles with the learned potential PET-MAD, 2 runs (73 atoms): 1,125 to 1,813 s each on 16 vCPUs (AMD EPYC).", "rev-vdW-DF2 search for a saddle and its ends in our DFT code, with the learned potential PET-MAD choosing the steps, 2 runs (73 atoms): 409 to 1,117 s each on 16 vCPUs (AMD EPYC).", "rev-vdW-DF2 relaxation of a slab in our DFT code (64 atoms): 29 s on 16 vCPUs (AMD EPYC).", "rev-vdW-DF2 single point on a slab in our DFT code, with a search for lower electronic states, 3 runs (64 to 73 atoms): 20 to 736 s each on 16 vCPUs (AMD EPYC, Intel Xeon).", "r²SCAN+rVV10 single point on a slab in our DFT code, with a search for lower electronic states, 2 runs (64 to 73 atoms): 166 to 269 s each on 16 vCPUs (AMD EPYC, Intel Xeon).", "optB88-vdW single point on a slab in our DFT code, with a search for lower electronic states, 2 runs (64 to 73 atoms): 41 to 61 s each on 16 vCPUs (AMD EPYC).", "RPBE single point on a slab in our DFT code, with a search for lower electronic states, 2 runs (64 to 73 atoms): 45 to 50 s each on 16 vCPUs (AMD EPYC).", "searches for saddles and their ends with a learned potential, and not DFT (73 atoms): 22 s on one shared H100.", "rev-vdW-DF2 force constants of an adsorbate by finite differences in our DFT code, 2 runs (73 atoms): 384 to 736 s each on 16 vCPUs (AMD EPYC, Intel Xeon)."]}